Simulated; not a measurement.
{"formula": "IrAu2Zn8", "space_group": "Immm", "property": "orbital make-up of the electronic states", "method": {"name": "r²SCAN, with Löwdin's projections of the states", "program": "our DFT code", "known_error": "In our tests on 61 crystals, our DFT code and VASP agreed within 0.05 eV on a centre and 1 point on a share nine times in ten, but another choice of orbitals often changes a share by 10 to 60% of itself, and typically moves a centre by 0.1 eV, or by 0.3 for an early metal's d and 0.7 for a metal's p."}, "notes": ["Our DFT code projects the states on free atoms' orbitals, made orthogonal by Löwdin's method, and our own script averages over energy, so counts and shares are approximate.", "A shell's centre is the mean energy of the middle 80% of its filled states, over all its element's atoms, and its marks are the means around their 10% and 90% points. Its count includes its share of the bonds, so a formally empty shell has one too.", "In our tests against measurement (in arXiv:1505.05245 and arXiv:2007.11150), r²SCAN put the d states of Zn and Cd 1.6 to 3.2 eV too high.", "Energies are from the Fermi level, and states are counted down to −12 eV, or −17 for Zn 3d. A shell may have gaps between its marks, so its centre is a mean and needn't be a level. Weight in a distant band can pull a mark far out, and the centre too.", "Densities of states are of both spins, and are converged to about 5%, except beside narrow peaks and in dips. Those at the Fermi level are averaged over about 0.1 eV, so beside a steep edge they take in its tail.", "These states are calculated without spin–orbit coupling, which would split Au 5d and Ir 5d."], "caution": "Some of these results are doubtful; see the notes after them.", "structure": {"cell": {"a": 4.012, "b": 7.328, "c": 11.335}, "sites": [["Ir", "2a", 0, 0, 0], ["Au", "4i", 0, 0, 0.3188], ["Zn", "4h", 0, 0.2375, 0.5], ["Zn", "4j", 0.5, 0, 0.1564], ["Zn", "8l", 0, 0.2672, 0.1515]], "relaxed_in": "r²SCAN", "starting_structure": "a calculated one from the Alexandria database"}, "values": {"filled_shells": {"Ir 5d": {"electrons_per_atom": 8.6, "centre_eV": -2.74, "lower_mark_eV": -5.6, "upper_mark_eV": -1.2}, "Au 5d": {"electrons_per_atom": 9.8, "centre_eV": -5.34, "lower_mark_eV": -7.4, "upper_mark_eV": -4.1}, "Zn 3d": {"electrons_per_atom": 10.0, "centre_eV": -7.69, "lower_mark_eV": -8.3, "upper_mark_eV": -6.9}}, "states_at_the_fermi_level_per_eV_per_atom": 0.26, "mean_states_per_eV_per_atom_in_ranges_from_the_fermi_level": {"−1.5 to 0 eV": 0.32, "−0.3 to 0 eV": 0.26, "0 to 0.3 eV": 0.27, "0 to 1.5 eV": 0.23}, "shares_at_the_fermi_level_percent": {"Ir 5d": 14, "Au 5d": 3, "Zn 3d": 2, "the rest": 81}, "states_at_the_fermi_level_per_eV_per_atom_of_its_element": {"Ir 5d": 0.4, "Au 5d": 0.043, "Zn 3d": 0.006}}, "ground_state": {"method": "r²SCAN", "program": "our DFT code", "energy_above_hull_meV_per_atom": 5, "magnetic_order": "none"}, "notes_on_the_results": {"notes": ["Within 1.5 eV of the Fermi level the density of states, per eV and atom and averaged over about 0.1 eV, is highest (0.40) at −1.45 eV. Within 1.5 eV of the Fermi level it is lowest (0.16) at the upper end of that range.", "The rest of the states lies in shells that aren't named, such as most elements' outer s, or in no orbital, as between the atoms. At the Fermi level it is so large that the named shells are a poor description. Most metals' empty p shells aren't projected on, so their neighbours' counts and shares take in part of that weight."]}, "run_times": {"this_property": ["Our DFT code, r²SCAN single point with density of states (11 atoms, 10×10×10 k-mesh, 19×19×19 k-mesh for the density of states): 78 s on 16 vCPUs (AMD EPYC)."]}}